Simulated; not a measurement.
{"formula": "Sr2Cu2Zn15", "space_group": "R-3m", "property": "Bader charges", "method": {"name": "r²SCAN, with Bader's analysis of the density", "program": "our DFT code", "known_error": "In our tests on over 100 crystals, our DFT code's and VASP's mean charges of an element differed by 0.01 e in the median, and by about 0.3 e at most, in perchlorates, where our DFT code's match a calculation with all the electrons."}, "notes": ["Sites are numbered by element in the order of the structure's list, and are given only where an element's atoms differ by 0.05 e or more.", "A Bader charge is not an oxidation state: in a salt it's usually smaller, and in an alloy it also counts how the atoms share the space.", "Our own script averages the atoms' charges, and gives any maximum of the density on a bond between two like atoms of a non-metal or metalloid to those atoms.", "Electrons between the atoms, as in an electride, count as an atom's unless the density has a maximum there."], "structure": {"cell": {"a": 9.024, "c": 13.107}, "sites": [["Sr", "6c", 0, 0, 0.3399], ["Cu", "6c", 0, 0, 0.0979], ["Zn", "9d", 0.5, 0, 0.5], ["Zn", "18f", 0.2832, 0, 0], ["Zn", "18h", 0.1655, 0.8345, 0.1774]], "relaxed_in": "r²SCAN", "starting_structure": "a calculated one from the Alexandria database"}, "values": {"mean_charges_e": {"Sr": 1.31, "Cu": -0.19, "Zn": -0.15}, "charges_of_unlike_sites_e": {"Zn1": -0.11, "Zn2": -0.13, "Zn3": -0.19}, "mean_basin_volumes_Å3": {"Sr": 18.2, "Cu": 15.0, "Zn": 16.1}}, "ground_state": {"method": "r²SCAN", "program": "our DFT code", "energy_above_hull_meV_per_atom": 55, "magnetic_order": "none"}, "run_times": {"this_property": ["Our DFT code, r²SCAN single point with Bader charges (19 atoms, 400 k-points): 20 s on 16 vCPUs (AMD EPYC)."]}}